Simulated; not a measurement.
{"formula": "Nb2Rh2InSb", "space_group": "I-42d", "property": "relaxed structure and formation energy", "method": {"name": "r²SCAN", "program": "dft", "known_error": "On alloys and other crystals with few anions or none in our tests, it missed measured formation enthalpies by 0.05 eV per atom and volumes by 1.5% on average. Its competing phases and elements may have used one too. Put on one zero, their energies agreed within 0.13 meV per atom in nine of ten, but about one magnetic run in fifty ended in another state."}, "notes": ["A learned potential took the relaxation's first steps, and DFT finished it. No distortion of lower symmetry was looked for, except any that an order of spins or orbitals brings, so the crystal may be unstable against one.", "The values with spin–orbit coupling rest on a further run, with no atom moved. All the others leave it out.", "The hull is built from a list of measured and predicted phases of these elements, in the same method. Most of those were relaxed by a learned potential and then loosely by DFT, which in a few left the potential's cell as it was.", "In our tests the cohesive energies of 22 transition metals missed by 0.4 eV per atom on average, and a compound carries its elements' errors in proportion.", "Our list of phases has no other structure of this formula, so none was compared.", "In an intermetallic compound, boride, carbide or silicide of a transition metal, the gap in r²SCAN can be too wide as well as too narrow."], "caution": "Some of these results are doubtful; see the notes after them.", "values": {"formation_energy_eV_per_atom": -0.536, "energy_above_hull_meV_per_atom": 0, "cohesive_energy_eV_per_atom": 5.32, "band_gap_eV": 0.48, "gap_is_direct": true, "least_direct_gap_eV": 0.48, "density_g_per_cm3": 8.91, "volume_Å3_per_atom": 19.52, "magnetic_order": "none", "formation_energy_with_spin_orbit_eV_per_atom": -0.536, "band_gap_with_spin_orbit_eV": 0.44, "least_direct_gap_with_spin_orbit_eV": 0.44, "dimensions_of_bonding": 3, "is_polar": false, "nearest_neighbours_Å": {"Rh–Sb": 2.64, "Nb–Rh": 2.66, "Rh–In": 2.7}, "neighbours": {"Nb": "4 Rh (2 at 2.66 and 2 at 2.68 Å), 3 In (1 at 3.05 and 2 at 3.08 Å) and 3 Sb (2 at 3.08 and 1 at 3.13 Å)", "Rh": "2 Sb at 2.64 Å, 4 Nb (2 at 2.66 and 2 at 2.68 Å) and 2 In at 2.70 Å", "In": "4 Rh at 2.70 Å and 6 Nb (2 at 3.05 and 4 at 3.08 Å)", "Sb": "4 Rh at 2.64 Å and 6 Nb (4 at 3.08 and 2 at 3.13 Å)"}, "lowest_mixture_of_other_formulas": [{"formula": "NbRh4In3", "space_group": "I4/mmm", "share_of_atoms": 0.417, "formation_energy_eV_per_atom": -0.533, "structure_is_from": "Alexandria"}, {"formula": "Nb4Rh5Sb5", "space_group": "I-4", "share_of_atoms": 0.292, "formation_energy_eV_per_atom": -0.632, "structure_is_from": "OQMD"}, {"formula": "Nb3Sb", "space_group": "Pm-3n", "share_of_atoms": 0.25, "formation_energy_eV_per_atom": -0.364, "structure_is_from": "the Materials Project"}, {"formula": "Rh2NbIn", "space_group": "I4/mmm", "share_of_atoms": 0.042, "formation_energy_eV_per_atom": -0.525, "structure_is_from": "OQMD"}], "energy_above_that_mixture_meV_per_atom": -17}, "structure": {"cell": {"a": 6.16, "c": 12.345}, "sites": [["Nb", "8c", 0, 0, 0.2467], ["Rh", "8d", 0.2591, 0.25, 0.125], ["In", "4a", 0, 0, 0], ["Sb", "4b", 0, 0, 0.5]], "relaxed_in": "r²SCAN", "before_relaxation": {"source": "a calculated one from the Open Quantum Materials Database", "space_group": "I-42d", "cell": {"a": 6.192, "c": 12.417}, "sites": [["Nb", "8c", 0, 0, 0.2465], ["Rh", "8d", 0.2593, 0.25, 0.125], ["In", "4a", 0, 0, 0], ["Sb", "4b", 0, 0, 0.5]]}}, "notes_on_the_results": {"notes": ["With a gap as narrow as this crystal's, r²SCAN can put the wrong valley lowest, as it does in Ge.", "The formation energy is relative to bcc Nb, fcc Rh, tetragonal In and rhombohedral Sb.", "No moments survive from a start with parallel spins.", "The band gap is direct, at Γ."]}, "run_times": {"relaxation_and_ground_state": ["The learned potential PET-MAD, first guess at the structure, which DFT may not use (12 atoms): 16 s on 4 vCPUs (AMD EPYC).", "r²SCAN single point, 4 runs (12 atoms): from 15 s (75 k-points) to 23 s (200 k-points) on 4 vCPUs (AMD EPYC), summing to 82 s.", "r²SCAN relaxation (12 atoms, 75 k-points, 6 steps): 26 s on 4 vCPUs (AMD EPYC).", "r²SCAN single point with band energies, 2 runs (12 atoms, 5×5×5 k-mesh): 25 s (bands at 6 k-points) and 30 s (bands at 61 k-points) on 4 vCPUs (AMD EPYC).", "r²SCAN+SOC single point with band energies (12 atoms, 75 k-points, bands at 9 k-points): 17 s on 16 vCPUs (AMD EPYC).", "Together these used 16 vCPU-minutes."]}}